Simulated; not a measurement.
{"formula": "MgZr3N", "space_group": "Pm-3m", "property": "surface energy and work function", "of": {"face": "(1 1 1)", "terminations": ["N, with MgZr3 at 1.30 Å beneath it as cut", "MgZr3, with N at 1.30 Å beneath it as cut"]}, "method": {"name": "r²SCAN on a slab", "program": "dft", "known_error": "In our r²SCAN tests, work functions were 0.2 eV too low on average and up to 0.7 (37 faces of 16 crystals), and five elements' mean surface energies within 21% of measurement; compounds' are untested."}, "notes": ["The surface stress is rough: in our test on one face of a metal, it went from 0.8 to 1.9 N/m with the mesh and the thickness.", "The cut breaks 17.0 Mg–Zr (3.19 Å), 17.0 Zr–Zr (3.19 Å) and 8.5 Zr–N (2.26 Å) bonds per nm², for the two new faces together.", "The slab's two sides differ, so its energy and stress are their means, and any pair of numbers is in the order of the terminations.", "The slab is bare and stoichiometric. A learned potential (PET-OMat) chose its cut and starting positions, from which r²SCAN relaxed it, with its middle held. A reconstruction may have been missed, and no other thickness was tried."], "structure": {"cell": {"a": 4.518}, "sites": [["Mg", "1a", 0, 0, 0], ["Zr", "3c", 0, 0.5, 0.5], ["N", "1b", 0.5, 0.5, 0.5]], "relaxed_in": "r²SCAN", "starting_structure": "a calculated one, made by putting other elements into a structure from the Materials Project or the Crystallography Open Database and relaxing it with the learned potential PET-OMat", "slab": {"atoms": 30, "thickness_A": 15.7, "surface_cell": {"a": 6.39, "b": 6.39, "gamma": 60.0}}}, "values": {"mean_surface_energy_J_per_m2": 1.91, "work_function_eV": [4.66, 4.1], "mean_tensile_surface_stress_averaged_over_directions_N_per_m": 0.1, "outer_atoms_move_out_from_slab_middle_A": [{"N": -0.47}, {"Mg": 0.08, "Zr": -0.02}]}, "ground_state": {"method": "r²SCAN", "program": "dft", "energy_above_hull_meV_per_atom": 34, "magnetic_order": "none"}, "notes_on_the_results": {"notes": ["Another cut of this face gives 1.9 J/m²."]}, "run_times": {"this_property": ["The learned potential PET-OMat, first guess at the structure, which DFT may not use (5 atoms): 11 s on 4 vCPUs (AMD EPYC).", "The learned potential PET-OMat, screening and relaxations of candidate slabs, 3 runs (at most 112 atoms): from 31 s (1 face) to 95 s (7 faces) on 16 vCPUs, summing to 2.8 min.", "r²SCAN relaxation in a fixed cell (15 atoms, 64 k-points, cell with vacuum, 5 steps): 24 s on 4 vCPUs (Intel Xeon 6975P-C).", "r²SCAN single point, 3 runs: from 8 s (5 atoms, 2,160 k-points) to 2.3 min (10 atoms, 1,125 k-points) on 4 vCPUs, summing to 3.3 min.", "r²SCAN single point (10 atoms, 1,134 k-points): 38 s on 16 vCPUs (Intel Xeon).", "r²SCAN relaxation in a fixed cell, 4 runs (cell with vacuum): from 22 s (30 atoms, 36 k-points, 5 steps) to 82 s (60 atoms, 24 k-points, 5 steps) on 16 vCPUs (AMD EPYC), summing to 3.2 min.", "r²SCAN single point, 4 runs (cell with vacuum): from 27 s (30 atoms, 81 k-points) to 70 s (60 atoms, 45 k-points) on 16 vCPUs (AMD EPYC), summing to 3.0 min.", "r²SCAN single point, 2 runs (5 atoms): 26 s (2,025 k-points) and 27 s (2,268 k-points) on 4 vCPUs (AMD EPYC).", "Together these used 2.9 vCPU-hours.", "These runs were for 5 cuts of its faces together."]}}